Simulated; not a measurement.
{"formula": "BiVO4", "space_group": "I4_1/amd", "property": "the elastic constants, and the bulk, shear and Young's moduli", "method": {"name": "small strains, starting from the crystal as relaxed in AM05", "program": "VASP 6.6.1", "run_in": "AM05", "as_run": ["VASP strained the relaxed crystal, in AM05."], "by_quantity": ["bulk modulus: AM05, Hill's mean"], "in_general": "The cell is strained slightly along each independent direction, its atoms are relaxed, and the elastic constants are read from the stresses, in the ground state's own method and magnetic order. The moduli are Hill's means for a dense polycrystal at 0 K. They say how a perfect crystal gives at first, and nothing of when it yields or breaks. Our DFT code, VASP or ABINIT gives the forces and stresses, and our own scripts fit the constants to them. Outside our DFT code they also relax the atoms, and they correct VASP's stress for its cutoff."}, "notes": ["VASP strained the relaxed crystal, in AM05."], "caution": "Some of these results are doubtful; see the notes after them.", "structure": {"origin_choice": 2, "cell": {"a": 7.33, "c": 6.405}, "sites": [["Bi", "4a", 0, 0.75, 0.125], ["V", "4b", 0, 0.25, 0.375], ["O", "16h", 0, 0.0695, 0.2051]], "relaxed_in": "AM05", "starting_structure": "a measured one from the Crystallography Open Database"}, "values": {"bulk_modulus_in_GPa": 115, "shear_modulus_in_GPa": 38, "Young's_modulus_in_GPa": 102}, "notes_on_the_results": {"notes": ["Elastic constants in GPa (atoms relaxed under strains of about 1%, x along a and y in the plane of a and b): C₁₁ = 185, C₁₂ = 42.3, C₁₃ = 85.7, C₃₃ = 278, C₄₄ = 35.9, C₆₆ = 11.8.", "A polycrystal, by Hill's mean: bulk modulus 115 GPa, shear modulus 37.7 GPa, Young's modulus 102 GPa, Poisson's ratio 0.35. The crystal is so anisotropic that the mean is only a rough guide, since Reuss's and Voigt's bounds put the shear modulus between 29.6 and 45.7 GPa."]}, "run_times": {"this_calculation": ["The learned potential PET-OMat, finite-difference Hessian to precondition DFT's relaxation, 4 runs (12 atoms): 8 to 9 s each on 4 vCPUs (AMD EPYC), summing to 35 s.", "VASP, AM05 relaxation in a fixed cell for the elastic constants, 4 runs (12 atoms, 5×5×5 k-mesh): from 3.5 min (3 steps) to 4.7 min (5 steps) on 16 vCPUs, summing to 16 min.", "Together these used 4.4 vCPU-hours."]}}